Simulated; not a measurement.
{"formula": "CuTe2I", "space_group": "P2_1/c", "property": "spin–orbit splittings at the band edges", "method": {"name": "r²SCAN with spin–orbit coupling", "program": "dft", "known_error": "In our tests on 11 semiconductors with no atom heavier than tellurium, r²SCAN's split-off energies were typically 5% under the measured ones (in Carrier and Wei, arXiv:cond-mat/0403409), while its gaps are usually too narrow, and its spin splittings have had only one test against measurement (Sakano et al., arXiv:1205.3005)."}, "notes": ["The bands, and so the gap, were made self-consistent with spin–orbit coupling, with no atom moved.", "The crystal has an inversion, which with time reversal keeps every level twofold, so no band's spins are split.", "Coordinates of k are in the reciprocal axes of the conventional cell.", "The remaining notes are on the crystal's structure and ground state.", "r²SCAN+rVV10 puts Cu's and Ag's filled d levels too high, so such a compound's gap is typically 0.6 to 1.1 eV too narrow, and can close."], "caution": "The crystal's structure or ground state is in some doubt; see the notes after the results.", "values": {"r²SCAN_gap_without_the_coupling_eV": 0.89, "r²SCAN_gap_with_the_coupling_eV": 0.84, "valence_top_at": "near k = (0.33, 0.35, −0.71)", "conduction_bottom_at": "Γ", "valence_spin_splitting_meV": 0, "valence_spin_splitting_coefficient_α_eV_Å": 0, "conduction_spin_splitting_meV": 0, "conduction_spin_splitting_coefficient_α_eV_Å": 0}, "measured": ["Measured: optical gap 1.2 eV (single crystal, 298 K, spectral reflectance)."], "structure": {"cell": {"a": 8.658, "b": 5.013, "c": 12.852, "beta": 115.95}, "sites": [["Cu", "4e", 0.1909, 0.1422, 0.2507], ["Te", "4e", 0.2819, 0.0076, 0.646], ["Te", "4e", 0.42, 0.7063, 0.854], ["I", "4e", 0.0936, 0.1054, 0.8896]], "relaxed_in": "r²SCAN+rVV10", "starting_structure": "a measured one from the Crystallography Open Database"}, "ground_state": {"method": "r²SCAN+rVV10", "program": "dft", "energy_above_hull_meV_per_atom": 0, "magnetic_order": "none"}, "notes_on_the_results": {"notes": ["Without the coupling, neither edge is a threefold level that lies clear of the other bands, so no split-off energy is given.", "The remaining notes are on the crystal's structure and ground state.", "Learned potentials relaxed some other structures of this formula and put them higher, and DFT didn't calculate them, so one may still be lower."]}, "run_times": {"this_property": ["r²SCAN single point (16 atoms, 18 k-points): 13 s on 4 vCPUs (AMD EPYC).", "r²SCAN single point (16 atoms, 80 k-points): 13 s on 16 vCPUs (AMD EPYC).", "r²SCAN single point with band energies, 3 runs (16 atoms, 48 k-points): from 16 s (bands at 26 k-points) to 29 s (bands at 97 k-points) on 16 vCPUs (AMD EPYC), summing to 69 s.", "r²SCAN+SOC single point with band energies (16 atoms, 36 k-points, with a search for the band edges over many further k-points): 31 s on 16 vCPUs (AMD EPYC).", "Together these used 31 vCPU-minutes."]}}